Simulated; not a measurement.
{"formula": "Sr2PdRhO6", "space_group": "C2/m", "property": "band gap and magnetic moments under pressure", "method": {"name": "r²SCAN, from cells of slightly less and more volume with the shape and atoms relaxed, at 0 K", "program": "dft", "known_error": "In our tests of r²SCAN on nine mostly stiff crystals without moments, the gap's dE/d ln V was on average 1.0 eV from the measured one and its dE/dP 7 meV per GPa, though a soft crystal's error per GPa can be many times that, and those tests say nothing of a magnet's slopes."}, "notes": ["The remaining notes are on the crystal's structure and ground state.", "r²SCAN can choose the wrong magnetic order, or give one to a crystal that really has none."], "caution": "Some of these results are doubtful; see the notes after them.", "structure": {"cell": {"a": 9.678, "b": 5.467, "c": 5.669, "beta": 124.97}, "sites": [["Sr", "4i", 0.2497, 0, 0.7454], ["Pd", "2a", 0, 0, 0], ["Rh", "2d", 0, 0.5, 0.5], ["O", "4i", 0.2509, 0, 0.1692], ["O", "8j", 0.0485, 0.2502, 0.306]], "relaxed_in": "r²SCAN", "starting_structure": "a calculated one from the Alexandria database"}, "values": {"gap_slope_with_pressure_meV_per_GPa": 9.1, "gap_slope_with_log_volume_eV": -1.47, "least_direct_gap_slope_with_log_volume_eV": 0.37, "log_moment_slope_with_log_volume": 2.02, "hydrostatic_bulk_modulus_GPa": 161}, "ground_state": {"method": "r²SCAN", "program": "dft", "energy_above_hull_meV_per_atom": 39, "band_gap_eV": 0.31, "magnetic_order": "antiferromagnetic"}, "notes_on_the_results": {"notes": ["With 1% less and more volume (steps of 0.01 in ln V), and the shape and atoms relaxed, in the same magnetic order, the pressure changes by +1.65 and −1.57 GPa, which is a bulk modulus of 161 GPa. Each 1% of volume changes a by 0.32%, b by 0.39% and c by 0.24%, and the angles too.", "The r²SCAN gap changes by +15 meV when squeezed and by −15 meV when stretched, so dE/d ln V is −1.47 eV and dE/dP is 9.1 meV per GPa.", "The least direct gap changes by −4 meV when squeezed and by +4 meV when stretched, so its dE/d ln V is 0.37 eV and its dE/dP is −2.3 meV per GPa.", "The integral of the spin density's size, which is 0.14 μB per atom, changes by −1.94% when squeezed and by +2.09% when stretched, so d ln m/d ln V is 2.02.", "A slope of under 1 eV in the volume is within the method's error, so even its sign is unsure.", "The remaining notes are on the crystal's structure and ground state.", "Without a U, the gap in r²SCAN of a compound with moments on an open d shell can be several times too narrow.", "The ground state leaves out spin–orbit coupling, which is strong on Rh, and can change or remove the moments, and with them the order and any gap."]}, "run_times": {"this_property": ["r²SCAN relaxation in a fixed cell, 9 runs (20 atoms, 168 k-points, spin-polarised): from 58 s (1 step) to 2.3 min (4 steps) on 16 vCPUs, summing to 15 min.", "r²SCAN single point with band energies, 3 runs (20 atoms, 168 k-points, spin-polarised): from 52 s to 73 s (both of those: bands at 98 k-points) on 16 vCPUs (Intel Xeon), summing to 3.2 min.", "Together these used 4.9 vCPU-hours."]}}